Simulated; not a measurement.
{"formula": "Pt2AlO6", "space_group": "Pnnm", "property": "magnetic moments under pressure", "method": {"name": "r²SCAN, from cells of slightly less and more volume with the shape and atoms relaxed, at 0 K", "program": "dft", "known_error": "In our tests of r²SCAN on three strongly magnetic metals, the net moment's fall with pressure was within 12% of the measured one in two of them, but three times too small in YFe₂, and in 29 crystals whose d ln m/d ln V was 1 or more, another meta-GGA found no magnetic order in half, and typically differed by a factor of two in the rest."}, "notes": ["The values leave out spin–orbit coupling.", "The remaining notes are on the crystal's structure and ground state.", "Without a U, r²SCAN can turn an insulating oxide or halide with moments into a metal.", "r²SCAN can give a metal moments that are too large, or that the real one lacks, and can choose the wrong order."], "values": {"log_moment_slope_with_log_volume": 0.08, "hydrostatic_bulk_modulus_GPa": 167}, "structure": {"cell": {"a": 4.303, "b": 5.029, "c": 8.646}, "sites": [["Pt", "4e", 0, 0, 0.178], ["Al", "2c", 0, 0.5, 0], ["O", "4g", 0.217, 0.176, 0], ["O", "8h", 0.2412, 0.6632, 0.1566]], "relaxed_in": "r²SCAN", "starting_structure": "a calculated one from the Alexandria database"}, "ground_state": {"method": "r²SCAN", "program": "dft", "energy_above_hull_meV_per_atom": 60, "magnetic_order": "ferromagnetic", "kind_of_order_is_decided_in_this_method": false}, "notes_on_the_results": {"notes": ["With 2% less and more volume (steps of 0.02 in ln V), and the shape and atoms relaxed, in the same magnetic order, the pressure changes by +3.48 and −3.21 GPa, which is a bulk modulus of 167 GPa. Each 1% of volume changes a by 0.81%, b by 0.15% and c by 0.04%.", "The integral of the spin density's size, which is 0.12 μB per atom, changes by −0.16% when squeezed and by +0.17% when stretched, so d ln m/d ln V is 0.08. The net moment doesn't change."]}, "run_times": {"this_property": ["r²SCAN relaxation in a fixed cell, 6 runs (18 atoms, 448 k-points, spin-polarised): from 32 s (3 steps) to 58 s (4 steps) on 16 vCPUs (Intel Xeon), summing to 4.3 min."]}}